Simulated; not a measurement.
{"formula": "Co2ZrSn", "space_group": "Fm-3m", "property": "surface energy and work function", "of": {"face": "(1 0 0)", "termination": "half a plane of Co, with ZrSn at 1.57 Å beneath it as cut"}, "method": {"name": "r²SCAN on a slab", "program": "dft", "known_error": "In our r²SCAN tests on four faces of Fe and Ni, work functions were 0.25 to 1.0 eV too low, and Fe's mean surface energy matched measurement; other magnets' are untested."}, "notes": ["The slab was started in the crystal's magnetic order, and no other was tried at the face.", "The surface stress is rough: in our test on one face of a metal, it went from 0.8 to 1.9 N/m with the mesh and the thickness.", "The moments are sizes, for each element's outermost atoms, however deep those lie. Each is within a sphere whose radius is about 0.4 of its atom's shortest bond, so a change in that bond at the face changes the value by that alone.", "The cut leaves half of one plane on each side, and a face that ends in a whole plane can have very different values.", "The cut breaks 20.4 Co–Co (3.13 Å), 20.4 Co–Sn (2.71 Å), 20.4 Co–Zr (2.71 Å) and 10.2 Zr–Sn (3.13 Å) bonds per nm², for the two new faces together.", "The slab is bare and stoichiometric. A learned potential (PET-OMat) chose its cut and starting positions, from which r²SCAN relaxed it. A reconstruction may have been missed, and no other thickness was tried.", "The values leave out spin–orbit coupling.", "The remaining notes are on the crystal's structure and ground state.", "r²SCAN can give a metal moments that are too large, or that the real one lacks, and can choose the wrong order."], "values": {"surface_energy_J_per_m2": 2.29, "work_function_eV": 3.89, "tensile_surface_stress_averaged_over_directions_N_per_m": 1.4, "outer_atoms_move_out_from_slab_middle_A": {"Co": -0.28}, "moment_within_spheres_of_topmost_atoms_μB": {"Co": 1.21}, "their_moment_within_spheres_in_the_crystal_μB": {"Co": 1.25}}, "structure": {"cell": {"a": 6.261}, "sites": [["Co", "8c", 0.25, 0.25, 0.25], ["Zr", "4a", 0, 0, 0], ["Sn", "4b", 0.5, 0.5, 0.5]], "relaxed_in": "r²SCAN", "starting_structure": "a measured one from the Crystallography Open Database", "slab": {"atoms": 32, "thickness_A": 12.5, "surface_cell": {"a": 6.26, "b": 6.26, "gamma": 90.0}}}, "ground_state": {"method": "r²SCAN", "program": "dft", "energy_above_hull_meV_per_atom": 0, "magnetic_order": "ferromagnetic"}, "notes_on_the_results": {"notes": ["Another cut of this face gives 2.24 J/m², as the mean of its two sides."]}, "run_times": {"this_property": ["The learned potential PET-OMat, first guess at the structure, which DFT may not use (4 atoms): 7 s on 4 vCPUs (Intel Xeon).", "The learned potential PET-OMat, screening and relaxations of candidate slabs, 3 runs (at most 96 atoms): from 17 s (1 face) to 76 s (8 faces) on 16 vCPUs, summing to 2.0 min.", "r²SCAN relaxation in a fixed cell, 6 runs (spin-polarised, cell with vacuum): from 27 s (16 atoms, 81 k-points, 5 steps) to 2.9 min (24 atoms, 45 k-points, 6 steps) on 16 vCPUs (AMD EPYC), summing to 8.8 min.", "r²SCAN single point, 8 runs (spin-polarised): from 22 s (12 atoms, 169 k-points, cell with vacuum) to 4.2 min (24 atoms, 104 k-points, cell with vacuum) on 16 vCPUs (AMD EPYC), summing to 11 min.", "r²SCAN single point, 3 runs (4 atoms, spin-polarised): from 54 s (3,042 k-points) to 2.4 min (3,510 k-points) on 4 vCPUs (AMD EPYC), summing to 4.3 min.", "Together these used 6.1 vCPU-hours.", "These runs were for 6 cuts of its faces together."]}}